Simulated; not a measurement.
{"formula": "BaSrSeF2", "space_group": "P4mm", "property": "spin–orbit splittings at the band edges", "method": {"name": "r²SCAN with spin–orbit coupling", "program": "dft", "known_error": "In our tests on 11 semiconductors with no atom heavier than tellurium, r²SCAN's split-off energies were typically 5% under the measured ones (in Carrier and Wei, arXiv:cond-mat/0403409), while its gaps are usually too narrow, and its spin splittings have had only one test against measurement (Sakano et al., arXiv:1205.3005)."}, "notes": ["The bands, and so the gap, were made self-consistent with spin–orbit coupling, with no atom moved.", "The remaining notes are on the crystal's structure and ground state.", "The gap in r²SCAN+rVV10 is typically 20 to 30% too narrow, by our tests."], "caution": "Some of these results are doubtful; see the notes after them.", "values": {"r²SCAN_gap_without_the_coupling_eV": 2.91, "r²SCAN_gap_with_the_coupling_eV": 2.78, "valence_top_at": "Γ", "conduction_bottom_at": "Γ", "valence_spin_splitting_meV": 0, "valence_spin_splitting_coefficient_α_eV_Å": "under 0.05", "conduction_spin_splitting_meV": 0, "conduction_spin_splitting_coefficient_α_eV_Å": 0.08}, "structure": {"cell": {"a": 4.482, "c": 6.491}, "sites": [["Ba", "1a", 0, 0, 0], ["Sr", "1b", 0.5, 0.5, 0.3863], ["Se", "1b", 0.5, 0.5, 0.8443], ["F", "2c", 0.5, 0, 0.2676]], "relaxed_in": "r²SCAN+rVV10", "starting_structure": "a calculated one from the Alexandria database"}, "ground_state": {"method": "r²SCAN+rVV10", "program": "dft", "energy_above_hull_meV_per_atom": 124, "magnetic_order": "none"}, "notes_on_the_results": {"notes": ["Without the coupling, the valence edge at Γ has three levels within 750 meV. With it, the second pair of levels there lies 249 meV lower than the first, and the third 912 meV lower. The closest fit to one threefold level has a split-off energy of 381 meV. That doesn't count as a value, since levels so far apart may be unrelated, and fit by chance.", "Without the coupling, the conduction edge isn't a threefold level that lies clear of the other bands, so it gets no split-off energy.", "Spins at the valence edge: the band's two branches lie within 1 meV of each other. Near Γ they have no splitting that is linear in k, or one with a coefficient under 0.05 eV Å. The fit gives about 0.012, which is too small to be resolved here.", "Spins at the conduction edge: the band's two branches lie within 1 meV of each other. Near Γ they part by 2αk, with a linear coefficient α of 0.08 eV Å across [0 0 1] and next to nothing along it. The spins circle round the point at right angles to k, in Rashba's pattern. Their component along any one axis makes up at most 50% of their squared length, with each direction of k weighted by its splitting squared. Rashba's pattern makes up 100% of the spins' squared length, with the same weights."]}, "run_times": {"this_property": ["r²SCAN single point, 2 runs (5 atoms): 5 s (64 k-points) and 8 s (294 k-points) on 4 vCPUs (AMD EPYC).", "r²SCAN single point with band energies, 2 runs (5 atoms, 64 k-points): 8 s (bands at 3 k-points) and 12 s (bands at 66 k-points) on 4 vCPUs (AMD EPYC).", "r²SCAN+SOC single point with band energies (5 atoms, 64 k-points, with a search for the band edges over many further k-points): 12 s on 16 vCPUs (AMD EPYC).", "Together these used 5.4 vCPU-minutes."]}}